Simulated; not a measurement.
{"formula": "CaIr2GaSi", "space_group": "P4/nmm", "property": "Mössbauer parameters", "of": {"nucleus": "193Ir"}, "method": {"name": "r²SCAN", "program": "dft", "known_error": "These runs use's own PAW data, which differ from the ground state's."}, "notes": ["Spin–orbit coupling is left out, which can move the gradients at and beside Ir. In our tests it moved some heavy elements' by next to nothing, and Bi's in Bi₂Se₃ by over half."], "values": {"sites": {"Ir1": {"isomer_shift_mm_per_s": 0.09, "quadrupole_splitting_mm_per_s": 3.29, "Vzz_1e21_V_per_m2": 21.4, "asymmetry": 0, "Vzz_axis": "along c"}, "Ir2": {"isomer_shift_mm_per_s": 1.34, "quadrupole_splitting_mm_per_s": -2.79, "Vzz_1e21_V_per_m2": -18.1, "asymmetry": 0, "Vzz_axis": "along c (towards a neighbouring Si)"}}, "mean_isomer_shift_mm_per_s": 0.72}, "structure": {"origin_choice": 2, "cell": {"a": 4.126, "c": 10.124}, "sites": [["Ca", "2c", 0.25, 0.25, 0.2475], ["Ir", "2a", 0.75, 0.25, 0], ["Ir", "2c", 0.25, 0.25, 0.6447], ["Ga", "2b", 0.75, 0.25, 0.5], ["Si", "2c", 0.25, 0.25, 0.8782]], "relaxed_in": "r²SCAN", "starting_structure": "a calculated one from the Open Quantum Materials Database"}, "ground_state": {"method": "r²SCAN", "program": "dft", "energy_above_hull_meV_per_atom": 0, "magnetic_order": "none"}, "notes_on_the_results": {"notes": ["The parameters are for atoms at rest. Velocities are for the γ ray of 73 keV. The splitting has the sign of eQVzz, for the ground level's tabulated quadrupole moment Q of +751 mb (Stone, IAEA, INDC(NDS)-0833, 2021). A site's number counts its element's sites in the structure's order.", "By Löwdin's projections in the DFT code, Ir1's d orbitals hold 8.15 electrons, and dxy + dx²−y² − (dxz + dyz)/2 − dz² is −0.26, with z along the axis of Vzz; Ir2's d orbitals hold 8.24 electrons, and dxy + dx²−y² − (dxz + dyz)/2 − dz² is +0.15, with z along the axis of Vzz. These counts move charge from anions to cations, so they compare only between sites with like neighbours, and to about 0.03 electron. A positive imbalance makes Vzz more positive, but uneven p orbitals, which aren't counted, often outweigh it.", "The isomer shift is against Ir metal, from the density at the nucleus by a straight line that is fitted to the measured shifts of 7 sites. So few sites make the known error itself unsure, and five of them are complex ions, which we calculated in salts of our own choice."]}, "run_times": {"this_property": ["r²SCAN single point with electric field gradients (10 atoms, 2,312 k-points): 67 s on 4 vCPUs (Intel Xeon).", "r²SCAN single point with electric field gradients on a coarser k-mesh as a check (10 atoms, 1,152 k-points): 34 s on 4 vCPUs (Intel Xeon).", "r²SCAN single point (10 atoms, 576 k-points): 27 s on 4 vCPUs (AMD EPYC).", "Together these used 8.5 vCPU-minutes."]}}